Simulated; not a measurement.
{"formula": "Ag2TiF6", "space_group": "P-31m", "property": "electronic permittivity and Born charges", "method": {"name": "HSE06 perturbation theory, with the ions held, on the structure from r²SCAN", "program": "dft", "known_error": "In our tests of HSE06 on 19 crystals without moments, the electronic permittivity was typically 2% from the measured one, and at worst 35% too low."}, "notes": ["The indices and the reflectance, at normal incidence, hold well below the gap and above the vibrations, and the polarisability is by Clausius and Mossotti's relation. A single permittivity is a mean over directions, and the single index and the reflectance follow from the mean electronic permittivity. The principal indices are listed lowest first, and the birefringence is their spread.", "Tensors have x along a and y in the plane of a and b, and a Born tensor is that of the atom at its site's listed position, with a row for each direction of the field.", "The structure's stability wasn't tested in HSE06.", "The remaining notes are on the crystal's structure and ground state.", "r²SCAN puts Cu's and Ag's filled d levels too high, so such a compound's gap is typically 1 to 2 eV too narrow, and can close."], "structure": {"cell": {"a": 5.503, "c": 4.952}, "sites": [["Ag", "2c", "1/3", "2/3", 0], ["Ti", "1b", 0, 0, 0.5], ["F", "6k", 0.2787, 0, 0.2814]], "relaxed_in": "r²SCAN", "starting_structure": "a guess, made by putting other elements into another crystal's structure, and relaxing or resizing it with learned potentials"}, "values": {"electronic_permittivity": 2.73, "refractive_index": 1.65, "principal_refractive_indices": [1.652, 1.652, 1.655], "birefringence": 0.003, "reflectance_below_the_gap": 0.061, "electronic_polarisability_Å3_per_formula_unit": 11.4, "electronic_permittivity_tensor": [[2.73, 0, 0], [0, 2.73, 0], [0, 0, 2.74]], "born_charges_e": [{"site": "Ag", "mean": 1.43, "tensor": [[1.42, 0, 0], [0, 1.42, 0], [0, 0, 1.44]]}, {"site": "Ti", "mean": 5.02, "tensor": [[4.86, 0, 0], [0, 4.86, 0], [0, 0, 5.35]]}, {"site": "F", "mean": -1.31, "tensor": [[-1.73, 0, 0.88], [0, -0.84, 0], [0.93, 0, -1.37]]}]}, "ground_state": {"method": "r²SCAN", "program": "dft", "energy_above_hull_meV_per_atom": 0, "magnetic_order": "none"}, "run_times": {"this_property": ["HSE06 single point (9 atoms, 3×3×3 k-mesh): 6 s on 16 vCPUs (Intel Xeon).", "HSE06 DFPT permittivity and Born charges with their ground state (9 atoms, 3×3×3 k-mesh, further k-points of its own for the field's response): 36 s on 16 vCPUs (Intel Xeon).", "Together these used 11 vCPU-minutes."]}}